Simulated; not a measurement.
{"formula": "NaVO(PO4)", "space_group": "Pnma", "property": "band gap", "method": {"name": "HSE06, without phonons or spin–orbit coupling", "program": "dft", "known_error": "In our tests on seven magnetic oxides of Ti or V, HSE06's gap was 0.9 to 2.2 eV wider than the measured one."}, "notes": ["HSE06's band edges were sought on its k-mesh, at points where the ground state's bands lie at or near their edges, and where its own levels pointed to a narrower gap. So a place that symmetry doesn't fix is usually taken from those bands, and is only rough.", "Excitations within a partly filled d shell can absorb light far below this gap.", "Coordinates of k are in the reciprocal axes of the conventional cell.", "The remaining notes are on the crystal's structure and ground state.", "r²SCAN+U can choose the wrong magnetic order, or give one to a crystal that really has none.", "A U can give moments to a compound with one d electron that really has none, as it does the metal SrVO₃, and VO₂, whose ions really pair."], "values": {"band_gap_eV": 3.34, "gap_type": "indirect", "valence_top_at": "near k = (0, 0, 0.33)", "conduction_bottom_at": "zone-boundary point k = (0, 0.5, 0.5)", "least_direct_gap_eV": 3.39, "least_direct_gap_at": "zone-boundary point k = (0, 0.5, 0.5)", "sizes_of_the_largest_moments_within_atomic_spheres_μB": {"V": 0.72}}, "structure": {"cell": {"a": 7.404, "b": 6.387, "c": 7.692}, "sites": [["Na", "4a", 0, 0, 0], ["V", "4c", 0.1726, 0.25, 0.2871], ["P", "4c", 0.3773, 0.25, 0.8933], ["O", "4c", 0.057, 0.25, 0.5081], ["O", "4c", 0.2168, 0.25, 0.022], ["O", "4c", 0.3925, 0.25, 0.3233], ["O", "8d", 0.1343, 0.5576, 0.2726]], "relaxed_in": "r²SCAN+U (U = 1 eV on V)", "starting_structure": "a calculated one from the Materials Project"}, "ground_state": {"method": "r²SCAN+U", "program": "dft", "energy_above_hull_meV_per_atom": 32, "band_gap_eV": 1.75, "magnetic_order": "antiferromagnetic"}, "notes_on_the_results": {"notes": ["The remaining notes are on the crystal's structure and ground state.", "The crystal lies 32 meV per atom above another structure of this formula, a measured one (COD 8104522) in space group P2_1/c."]}, "run_times": {"this_property": ["HSE06 single point with band energies (32 atoms, 36 k-points, bands at 7 k-points, spin-polarised): 1.8 min on 16 vCPUs (AMD EPYC)."]}}